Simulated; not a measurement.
{"formula": "YAgO", "space_group": "Cmce", "property": "electric field gradients and quadrupole couplings", "method": {"name": "r²SCAN", "program": "dft", "known_error": "In our tests on 74 crystals, 83 quadrupole couplings of various elements lay typically 10% from the measured ones, and within 25% four times in five, though small ones can be far off."}, "notes": ["The gradients are for atoms at rest. Vzz is the tensor's principal value of largest size. A coupling is the size of eQVzz/h, for the isotope's tabulated quadrupole moment Q (Stone, IAEA, INDC(NDS)-0833, 2021)."], "caution": "Some of these results are doubtful; see the notes after them.", "values": {"sites": {"Ag": {"Vzz_1e21_V_per_m2": 14.4, "asymmetry": 0.17}, "Y": {"Vzz_1e21_V_per_m2": 1.39, "asymmetry": 0.23}, "O": {"Vzz_1e21_V_per_m2": 1.02, "asymmetry": 0.04, "Vzz_axis": "at 58° to its shortest bond (to Y)", "isotope": "17O", "quadrupole_coupling_size_MHz": 0.632, "highest_NQR_line_MHz": 0.19}}}, "structure": {"cell": {"a": 14.283, "b": 5.559, "c": 5.555}, "sites": [["Ag", "8f", 0, 0.1759, 0.1758], ["Y", "8d", 0.3245, 0, 0], ["O", "8e", 0.25, 0.2493, 0.25]], "relaxed_in": "r²SCAN", "starting_structure": "a calculated one from the Alexandria database"}, "ground_state": {"method": "r²SCAN", "program": "dft", "energy_above_hull_meV_per_atom": 60, "magnetic_order": "none"}, "notes_on_the_results": {"notes": ["Among the atoms of O, Vzz lies along 2 different directions.", "By Löwdin's projections, O's p orbital along the axis of Vzz holds 1.67 electrons, and the two across it 1.66 each on average. These counts move charge from anions to cations, so they compare only between sites with like neighbours, and to about 0.03 electron. In our tests an imbalance of under 0.2 electron followed the gradient poorly.", "At Ag and Y, a coarser mesh of k-points may change the gradient by up to a quarter, or by 0.04 × 10²¹ V/m² where it is small."]}, "run_times": {"this_property": ["r²SCAN single point with electric field gradients (12 atoms, 864 k-points): 17 s on 16 vCPUs (AMD EPYC).", "r²SCAN single point with electric field gradients (12 atoms, 400 k-points): 29 s on 4 vCPUs (AMD EPYC).", "r²SCAN single point (12 atoms, 420 k-points): 14 s on 16 vCPUs (AMD EPYC).", "Together these used 10 vCPU-minutes."]}}